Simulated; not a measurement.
{"formula": "Mn7O12", "space_group": "Im-3", "property": "electric field gradients and quadrupole couplings", "method": {"name": "r²SCAN+U (U = 1.7 eV on Mn)", "program": "dft", "known_error": "In our tests on 74 crystals, none a known magnet or with a U, 83 quadrupole couplings lay typically 10% from the measured ones, but small ones can be far off, and in four salts with nearly degenerate d orbitals Fe's Mössbauer splittings were mostly 1.6 to 3 times too large."}, "notes": ["The gradients are for atoms at rest. Vzz is the tensor's principal value of largest size. A coupling is the size of eQVzz/h, for the isotope's tabulated quadrupole moment Q (Stone, IAEA, INDC(NDS)-0833, 2021). A site's number counts its element's sites in the structure's order.", "The gradients are those of the magnetic state, whose order, uneven filling of the orbitals or slight distortion can give a site a gradient or an asymmetry that the structure's symmetry forbids. Where it makes a site's atoms differ, the largest is given. An NQR line leaves out the hyperfine field of that order, which would split it.", "The remaining notes are on the crystal's structure and ground state.", "r²SCAN+U can choose the wrong magnetic order, or give one to a crystal that really has none."], "caution": "Some of these results are doubtful; see the notes after them.", "values": {"sites": {"Mn1": {"Vzz_1e21_V_per_m2": 8.26, "asymmetry": 0.1, "Vzz_axis": "along ⟨100⟩", "isotope": "55Mn", "quadrupole_coupling_size_MHz": 65.9, "highest_NQR_line_MHz": 19.7}, "Mn2": {"Vzz_1e21_V_per_m2": 0.1, "asymmetry": 0.0, "Vzz_axis": "along ⟨111⟩", "isotope": "55Mn", "quadrupole_coupling_size_MHz": 0.781, "highest_NQR_line_MHz": 0.234}, "O": {"Vzz_1e21_V_per_m2": -9.87, "asymmetry": 0.61, "isotope": "17O", "quadrupole_coupling_size_MHz": 6.11, "highest_NQR_line_MHz": 1.73}}}, "structure": {"cell": {"a": 7.247}, "sites": [["Mn", "6b", 0, 0.5, 0.5], ["Mn", "8c", 0.25, 0.25, 0.25], ["O", "24g", 0, 0.1881, 0.3148]], "relaxed_in": "r²SCAN+U (U = 1.7 eV on Mn)", "starting_structure": "a calculated one from the Materials Project"}, "ground_state": {"method": "r²SCAN+U", "program": "dft", "energy_above_hull_meV_per_atom": 41, "magnetic_order": "ferromagnetic", "kind_of_order_is_decided_in_this_method": false}, "notes_on_the_results": {"notes": ["At Mn2, a coarser mesh of k-points changes the gradient by 7%.", "By Löwdin's projections, Mn1's d orbitals hold 5.01 electrons, and dxy + dx²−y² − (dxz + dyz)/2 − dz² is −0.27, with z along the axis of Vzz; Mn2's d orbitals hold 4.95 electrons, and dxy + dx²−y² − (dxz + dyz)/2 − dz² is −0.03, with z along the axis of Vzz. These counts move charge from anions to cations, so they compare only between sites with like neighbours, and to about 0.03 electron. A positive imbalance makes Vzz more positive, but uneven p orbitals, which aren't counted, often outweigh it.", "At O, a coarser mesh of k-points may change the gradient by up to a quarter, or by 0.04 × 10²¹ V/m² where it is small.", "The remaining notes are on the crystal's structure and ground state.", "The electrons with a U may settle in several states, and this is the lowest that a search found in this cell.", "The crystal comes out as a metal with its U, which suits insulators: a U favours moments, and an order of charges or orbitals that would open a gap can be missed."]}, "run_times": {"this_property": ["r²SCAN+U single point with electric field gradients, 2 runs (19 atoms, spin-polarised): 18 s (8×8×8 k-mesh) and 33 s (10×10×10 k-mesh) on 16 vCPUs (AMD EPYC).", "r²SCAN+U single point (19 atoms, 8×8×8 k-mesh, spin-polarised): 22 s on 16 vCPUs (AMD EPYC).", "Together these used 19 vCPU-minutes."]}}